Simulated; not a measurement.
{"formula": "TiAl", "space_group": "P4/mmm", "property": "the elastic constants, and the bulk, shear and Young's moduli", "method": {"name": "small strains, starting from the crystal as relaxed in MS2", "program": "VASP 6.6.1", "run_in": "MS2", "as_run": ["VASP strained the relaxed crystal, in MS2."], "in_general": "The cell is strained slightly along each independent direction, its atoms are relaxed, and the elastic constants are read from the stresses, in the ground state's own method and magnetic order. The moduli are Hill's means for a dense polycrystal at 0 K. They say how a perfect crystal gives at first, and nothing of when it yields or breaks. Our DFT code, VASP or ABINIT gives the forces and stresses, and our own scripts fit the constants to them. Outside our DFT code they also relax the atoms, and they correct VASP's stress for its cutoff.", "caveats": ["In our tests on magnetic metals, MS2's runs in VASP on one structure settled in states up to 0.17 eV per atom apart."]}, "notes": ["VASP strained the relaxed crystal, in MS2."], "structure": {"cell": {"a": 2.807, "c": 4.079}, "sites": [["Ti", "1a", 0, 0, 0], ["Al", "1d", 0.5, 0.5, 0.5]], "relaxed_in": "MS2", "starting_structure": "a calculated one from the Materials Project"}, "values": {"bulk_modulus_in_GPa": 115, "shear_modulus_in_GPa": 77, "Young's_modulus_in_GPa": 189}, "notes_on_the_results": {"notes": ["Elastic constants in GPa (atoms relaxed under strains of about 2%, x along a and y in the plane of a and b): C₁₁ = 214, C₁₂ = 59.4, C₁₃ = 78.8, C₃₃ = 170, C₄₄ = 119, C₆₆ = 50.2.", "A polycrystal, by Hill's mean: bulk modulus 115 GPa, shear modulus 77.4 GPa, Young's modulus 189 GPa, Poisson's ratio 0.22."]}, "run_times": {"this_calculation": ["The learned potential PET-OMat, finite-difference Hessian to precondition DFT's relaxation, 5 runs (4 atoms): 1 s each on 4 vCPUs (AMD EPYC), summing to 5 s.", "VASP, MS2 relaxation in a fixed cell for the elastic constants, 4 runs (4 atoms, 19×19×19 k-mesh, spin-polarised, 1 step): 12 to 35 min each on 32 vCPUs, summing to 94 min.", "VASP, MS2 relaxation in a fixed cell for the elastic constants (4 atoms, 19×19×19 k-mesh, spin-polarised, 1 step): 17 min on 16 vCPUs (AMD EPYC).", "Together these used 55 vCPU-hours."]}}